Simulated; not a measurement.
{"formula": "ZrSe2", "space_group": "P6_3mc", "property": "spontaneous polarisation and its reversal", "method": {"name": "r²SCAN+rVV10, by the Berry phase along a path from a relaxed non-polar structure, at 0 K", "program": "The DFT code, with our own scripts for that structure, the path, the branch and the barrier", "known_error": "In our tests on 22 ferroelectric phases, the polarisation at 0 K was typically 28% from the one measured at finite temperature and usually too high, by half or more in all five with barriers under 5 meV per atom. At worst it was 6.6 times the measured one in SrBi₂Ta₂O₉ and 3.5 times in Sn₂P₂S₆, or 1.9 and 2.3 times other published values, which we took up only after seeing those misses. No measurement tests the barrier or the field."}, "notes": ["The polarisation is the change from the reference, a non-polar structure halfway to the reversed crystal, on the one branch that the Berry phase follows over 7 points of a path from there to the crystal, which are interpolated and not relaxed. It is the charge that this route carries, and one that moves other atoms, or turns whole molecules, can give another size or the opposite sign.", "The reference was relaxed with its symmetry held, and is given with its own axes, origin and order of sites.", "The reference is the top of the path. Another route could be easier.", "References were sought only in the crystal's primitive cell. An antipolar order that needs a larger cell wasn't tried, and could lie far lower, even below the crystal."], "caution": "Some of these results are doubtful; see the notes after them.", "structure": {"cell": {"a": 3.791, "c": 12.539}, "sites": [["Zr", "2b", "1/3", "2/3", 0], ["Se", "2a", 0, 0, 0.1252], ["Se", "2b", "1/3", "2/3", 0.3752]], "relaxed_in": "r²SCAN+rVV10", "starting_structure": "a calculated one from the Open Quantum Materials Database"}, "values": {"spontaneous_polarisation_μC_per_cm2": 0.6, "switching_barrier_upper_bound_meV_per_atom": 4.7, "polar_well_depth_upper_bound_meV_per_atom": 4.7, "ideal_switching_field_upper_bound_MV_per_cm": null, "its_components_along_the_axes_μC_per_cm2": {"c": -0.6}, "quanta_between_branches_μC_per_cm2": {"c": 129}, "shifts_along_the_polarisation_Å": {"Zr": 0.0, "Se1": -0.02, "Se2": 0.02}, "reference_band_gap_eV": 0.62, "reference_energy_above_the_crystal_meV_per_atom": 4.7, "reference_structure": {"space_group": "Cmce", "cell": {"a": 3.796, "b": 6.553, "c": 12.709}, "sites": [["Zr", "4a", 0, 0, 0], ["Se", "8f", 0, 0.1664, 0.3767]]}}, "ground_state": {"method": "r²SCAN+rVV10", "program": "dft", "energy_above_hull_meV_per_atom": 6, "magnetic_order": "none"}, "notes_on_the_results": {"notes": ["Those differ slightly, which adds to the error of any difference between the runs, and can by itself fail a check.", "The shifts of the crystal's sites run from the reference to the crystal, and are measured from the mean of the Se atoms. The largest shift in any direction is 0.55 Å, of Se.", "No switching field is given, since the polarisation is under 1 μC/cm².", "The path has a gap at every point that was calculated.", "The search went on to far references, which take a large shear, or a shift of over 1.2 Å for some atom or 0.56 Å as a root mean square. Their paths' values are printed only for comparison, since a real crystal may well not switch by so long a route.", "A far one, in space group P6_3/mmc, lies 164 meV per atom above the crystal. It gives no firm polarisation, since it has no gap, or one under 0.15 eV, in r²SCAN+rVV10 (whose gaps are usually too narrow). Followed across the little gap that is left, its path gives a polarisation of 0.6 μC/cm² along −c and a barrier of at most 355 meV per atom, which are too unsure to be given as values.", "The remaining notes are on the crystal's structure and ground state.", "The crystal's relaxation began in space group Cmc2_1 with 6 atoms in the primitive cell, and ended within 0.03 Å of the higher symmetry of space group P6_3mc.", "The crystal lies 6 meV per atom above another structure of this formula, one from the Materials Project in space group P-3m1.", "At its size, the gap in r²SCAN+rVV10 is typically 20 to 40% too narrow, by our tests, and can be under half the real one."]}, "run_times": {"this_property": ["r²SCAN+rVV10 relaxation, 3 runs (6 atoms): from 21 s (448 k-points, 6 steps) to 46 s (192 k-points, 19 steps) on 4 vCPUs (Intel Xeon), summing to 95 s.", "r²SCAN+rVV10 relaxation, 4 runs (6 atoms): from 10 s (300 k-points, 4 steps) to 15 s (240 k-points, 5 steps) on 16 vCPUs, summing to 47 s.", "r²SCAN+rVV10 single point with band energies, 3 runs (6 atoms): from 4 s (324 k-points, bands at 57 k-points) to 26 s (324 k-points, bands at 379 k-points) on 16 vCPUs, summing to 36 s.", "r²SCAN+rVV10 single point with band energies, 3 runs (6 atoms): from 17 s (144 k-points, bands at 16 k-points) to 27 s (324 k-points, bands at 30 k-points) on 4 vCPUs (Intel Xeon), summing to 63 s.", "r²SCAN+rVV10 single point with Berry-phase polarisation, 7 runs (6 atoms, 576 k-points): 31 to 44 s each on 4 vCPUs (Intel Xeon), summing to 4.8 min.", "r²SCAN+rVV10 single point with Berry-phase polarisation, 6 runs (6 atoms, 576 k-points): 8 to 24 s each on 16 vCPUs, summing to 95 s.", "The learned potential PET-OMat, screening of polarisation-switching paths (6 atoms, 2 paths): 10 s on 4 vCPUs (AMD EPYC).", "r²SCAN+rVV10 single point (6 atoms, 900 k-points): 15 s on 4 vCPUs (Intel Xeon).", "r²SCAN+rVV10 single point with Berry-phase polarisation, 3 runs (6 atoms, 576 k-points): 29 to 53 s each on 16 vCPUs (Intel Xeon), summing to 1.9 min.", "Together these used 1.8 vCPU-hours."]}}